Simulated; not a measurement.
{"formula": "PdAu6In2", "space_group": "C2/m", "property": "plasma frequency and Fermi velocity", "method": {"name": "r²SCAN", "program": "The DFT code and BoltzTraP2 26.3.1", "known_error": "In our tests on 28 metals, its plasma frequencies missed the measured ones by 13% in the median and were mostly too high, most of all in the magnets Fe and FeSn, at 1.7 and 2.6 times the measured."}, "notes": ["BoltzTraP2 interpolated the bands from 7166 irreducible k-points. The sums over the Fermi surface are at 300 K, without spin–orbit coupling. The plasma frequency is Drude's, unscreened. All electrons are taken to have one mean free path λ, which isn't calculated. Correlations that make electrons heavier are left out."], "values": {"plasma_frequency_eV": 6.83, "rms_fermi_velocity_1e5_m_per_s": 10.8, "resistivity_times_mean_free_path_1e-16_ohm_m2": 11.8, "lowest_plasma_frequency_eV": 6.17, "highest_plasma_frequency_eV": 7.42, "resistivity_times_mean_free_path_along_best_axis_1e-16_ohm_m2": 9.95, "resistivity_times_mean_free_path_along_worst_axis_1e-16_ohm_m2": 14.1}, "structure": {"cell": {"a": 12.855, "b": 4.035, "c": 6.559, "beta": 108.39}, "sites": [["Pd", "2a", 0, 0, 0], ["Au", "4i", 0.1055, 0, 0.6656], ["Au", "4i", 0.2216, 0, 0.3342], ["Au", "4i", 0.3305, 0, 0.0006], ["In", "4i", 0.4423, 0, 0.6866]], "relaxed_in": "r²SCAN", "starting_structure": "a calculated one from the Alexandria database"}, "ground_state": {"method": "r²SCAN", "program": "dft", "energy_above_hull_meV_per_atom": 15, "magnetic_order": "none"}, "notes_on_the_results": {"notes": ["The plasma frequency is 7.42 eV along b, 6.86 at 22° from the normal to the ab plane and 6.17 along [10−1], with a root mean square of 6.83. On their own k-mesh, these sums have 0.28 states per eV and atom at the Fermi level.", "The resistivity times λ is 9.95 × 10⁻¹⁶ Ω m² along b, 12.1 at 28° from [101] and 14.1 at 9° from [10−1], with a harmonic mean of 11.8.", "The remaining notes are on the crystal's structure and ground state.", "Another structure of this formula, one from Alexandria in space group C2/m too but with its atoms arranged differently, lies 11 meV per atom below the crystal."]}, "run_times": {"this_property": ["r²SCAN single point with band energies, 17 runs (9 atoms, 288 k-points): from 9 s (bands at 144 k-points) to 35 s (bands at 1,024 k-points) on 16 vCPUs, summing to 4.8 min.", "BoltzTraP2, band interpolation and Boltzmann transport, 4 runs (9 atoms, 5 bands): from 12 s (144 irreducible k-points) to 45 s (2,646 irreducible k-points) on 4 vCPUs (AMD EPYC), summing to 84 s.", "BoltzTraP2, band interpolation and Boltzmann transport (9 atoms, 5 bands, 7,166 irreducible k-points): 2.7 min on 32 vCPUs (AMD EPYC).", "Together these used 2.8 vCPU-hours."]}}